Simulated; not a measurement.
{"step": "CH2C* → CH2* + C*", "face": "δ-Ni₂Si(100)", "about": "Part of a network of reactions for the thermal atomic layer deposition of Ni2Si on itself. The slab was cut from the crystal at rev-vdW-DF2's lattice (a = 5.016, b = 3.715, c = 7.040 Å), and is 6.9 Å thick, with its lowest 44% of atoms held and Ni outermost. In rev-vdW-DF2 it had the lowest surface energy, by only 1 to 3%, of 57 endings of 9 low-index faces that aren't polar, each in its smallest cell, at chemical potentials midway between those of the film's equilibria with its two neighbouring solids. In rev-vdW-DF2's tests of this slab with Cl, CO and an adatom, a finer k-mesh than the energies' moved an energy of adsorption by up to 0.007 eV (0.5%), a wider cell (where the site was the same) by 0.009 eV (0.7%), and more held layers by 0.07 eV (5.0%), where the percentages are of those energies' mean size. The film is taken to be this form of the crystal, though it may grow in another, or be amorphous.", "method": "Plane-wave PAW DFT in our DFT code. rev-vdW-DF2 made the structures and vibrations, from starts that learned potentials proposed, and r²SCAN+rVV10, optB88-vdW and RPBE are single points on those structures. optB88-vdW is close kin to rev-vdW-DF2, so their agreement shows little, and RPBE has no dispersion, so it binds large fragments too weakly. A star marks what is adsorbed. Each fragment is alone in its cell on a clean face, where a film that grows is crowded and rough. Energies are electronic, with no zero-point energy unless they say so. The slab is Ni48Si24, with its lowest 32 atoms held, in a cell of 1.05 nm² by 22.5 Å, with a dipole correction. Its k-mesh is 2×2 shifted for structures and 3×3 for energies, which are extrapolated from a Gaussian smearing of 0.2 eV. Each energy had a search for lower electronic states. rev-vdW-DF2's also tested for a magnet, and the other methods have spin only where it found one. Wavenumbers are with the slab held still, so by the reduced mass the stretch of a bond to one of its atoms is too low, by up to about half where that atom is much the lighter. Reactants and products are each at their lowest found, and apart, from runs that aren't among those timed here. Atoms count as bonded within 1.22 times the sum of their covalent radii plus 0.1 Å, and hollows of different stacking aren't told apart.", "search": "The learned potential PET-MAD began 18 scans and 40 guesses with the bonds half made, and refined the lowest, which it also tried at 24 other places. Another learned potential climbed from 32 copies of the lowest tops. DFT tried 2 of the lowest paths, and a lower one may exist. Moves between sites and conformers are taken to be faster than the step. One calculator jumped between all these structures, which is the likely cause of any warning on its trajectory's energy.", "known_errors": ["Against 15 barriers of small molecules on Ru, Rh, Ir and NiAl, derived from measurements (three are those of functionals that match molecular beams, one of them RPBE), the mean absolute error was 0.41 eV (46% of the mean size) in rev-vdW-DF2, 0.50 (55%) in r²SCAN+rVV10, 0.35 (39%) in optB88-vdW and 0.16 (18%) in RPBE. On average rev-vdW-DF2 put the 7 from the gas 0.56 eV (77%) too low, the 5 splittings on the surface 0.29 eV (31%) too low and the 3 recombinations 0.28 eV (22%) too high. In rev-vdW-DF2, 29 differences between them of over 0.2 eV (0.87 on average) were 58% off, and 86% had the right sign. So rev-vdW-DF2 missed our pass mark (0.2 eV and 25%, with differences under 50% off and 85% right in sign). RPBE met it. Trends between faces are barely tested. No measured case had a halogen, a precursor or a large ligand, or was on Mo or a silicide.", "A random 162 steps were searched again on PET-MAD alone, about three times as hard and from another seed. In rev-vdW-DF2 its top was over 0.1 eV lower (about 14% of a typical barrier) in 24, and that much higher in 11. Only 10 of the lower ones were converged saddles that lead to the products, and those were at most 0.5 eV lower.", "As a test of the program alone, VASP made r²SCAN+rVV10 single points on the same structures for 1099 steps of smaller fragments without spin. Its barriers differed from our DFT code's by a mean 0.004 eV (0.6% of their mean size), and by at most 0.03."], "outcome": "The top is a saddle that was converged on DFT's forces, with a negative curvature along its mode. DFT relaxations from its two sides gave the structures before and after it. Those could stop at 0.05 eV/Å, so either may be a shelf and no true minimum.", "top_above_the_reactants_eV": {"rev-vdW-DF2": 1.62, "r²SCAN+rVV10": 1.62, "optB88-vdW": 1.67, "RPBE": 1.68, "range": "0.06 eV, 4% of their mean size (0.05 eV without RPBE)"}, "reaction_energy_eV": {"rev-vdW-DF2": 1.15, "r²SCAN+rVV10": 1.08, "optB88-vdW": 1.16, "RPBE": 1.15, "range": "0.08 eV, 7% of their mean size (0.08 eV without RPBE)", "signs": "agree"}, "rates": {"about": "By transition-state theory, at kT/h over the highest in free energy of the top and the two sides, with no tunnelling, diffusion or count of equivalent paths. Where two fragments meet, a constant is per site, and is to be multiplied by both coverages. The adsorbate's atoms vibrate harmonically on a rigid slab, with imaginary modes and those under 50 cm⁻¹ raised to that, which understates the entropy of what is loosely bound.", "°C": [200, 300, 400], "forward": {"rev-vdW-DF2_zero_point_change_to_the_top_eV": -0.06, "rev-vdW-DF2_prefactor_over_the_top_at_300_°C_per_s": "3.7e+12", "log10_rate_constant_per_s": {"rev-vdW-DF2": [-4.1, -1.2, 0.9], "r²SCAN+rVV10": [-4.0, -1.1, 1.0], "optB88-vdW": [-4.6, -1.6, 0.5], "RPBE": [-4.8, -1.7, 0.4], "range": [0.8, 0.6, 0.6], "range_without_RPBE": [0.6, 0.5, 0.5]}}, "backward": {"rev-vdW-DF2_zero_point_change_to_the_top_eV": -0.01, "rev-vdW-DF2_prefactor_over_the_top_at_300_°C_per_s": "4.9e+12", "log10_rate_constant_per_s": {"rev-vdW-DF2": [7.7, 8.6, 9.2], "r²SCAN+rVV10": [7.1, 8.1, 8.8], "optB88-vdW": [7.4, 8.3, 9.0], "RPBE": [7.1, 8.1, 8.8], "range": [0.6, 0.5, 0.4], "range_without_RPBE": [0.6, 0.5, 0.4]}}}, "in_rev-vdW-DF2": {"apart": {"CH2C*": "C to 3 Ni and 1 Si; C to 1 Ni", "CH2*": "C to 1 Ni and 1 Si", "C*": "C to 3 Ni and 1 Si"}, "along_the_path": {"before": {"eV_against_the_top_on_the_structures_mesh": -1.58, "parting_C1–C2_Å": 1.41, "bonded": "C to 3 Ni and 1 Si; C to 1 Ni"}, "top": {"eV_against_the_top_on_the_structures_mesh": 0.0, "parting_C1–C2_Å": 2.05, "bonded": "C to 3 Ni and 1 Si; C to 1 Ni and 1 Si"}, "after": {"eV_against_the_top_on_the_structures_mesh": -0.29, "parting_C1–C2_Å": 2.78, "bonded": "C to 3 Ni and 1 Si; C to 1 Ni and 1 Si"}}, "at_the_top": {"bonds_to_the_slab_Å": {"C1–Ni(s)": [1.81, 1.83, 2.12], "C1–Si(s)": [2.03], "C2–Si(s)": [1.91], "C2–Ni(s)": [2.02]}, "own_bonds_Å": {"C2–H3": 1.1, "C2–H4": 1.1}, "bader_charge_e": -1.5, "bader_charges_e": {"C1": -0.87, "C2": -0.77, "H3": 0.08, "H4": 0.06}, "work_function_eV": {"clean": 4.95, "with_it": 4.86}, "d_band_centre_of_the_bonded_atoms_when_clean_eV": -1.52, "largest_move_of_a_slab_atom_Å": 0.3, "wavenumbers_cm-1": "272i 263 318 377 531 601 686 787 850 1312 2966 3047", "structure_Å": "C1 0.00 0.00 0.52; C2 -1.95 -0.20 1.12; H3 -1.58 -1.18 1.43; H4 -2.33 0.37 1.98; Ni(s) -0.58 -0.70 -1.39; Si(s) 1.06 1.03 -0.88; Ni(s) 1.30 -1.22 0.07; Ni(s) -1.16 1.31 0.03; Si(s) -2.84 -0.35 -0.56"}}, "run_times": ["a search for a fragment's poses with the learned potential PET-MAD (76 atoms): 250 s on 16 vCPUs (AMD EPYC).", "a search for a step's saddles with the learned potential PET-MAD (76 atoms): 1,014 s on 16 vCPUs (Intel Xeon).", "rev-vdW-DF2 search for a saddle and its ends in our DFT code, with the learned potential PET-MAD choosing the steps (76 atoms): 434 s on 16 vCPUs (AMD EPYC).", "rev-vdW-DF2 relaxation of a slab in our DFT code (72 atoms): 23 s on 16 vCPUs (AMD EPYC).", "rev-vdW-DF2 single point on a slab in our DFT code, with a search for lower electronic states, 3 runs (72 to 76 atoms): 21 to 253 s each on 16 vCPUs (AMD EPYC).", "r²SCAN+rVV10 single point on a slab in our DFT code, with a search for lower electronic states, 2 runs (72 to 76 atoms): 89 to 120 s each on 16 vCPUs (AMD EPYC).", "optB88-vdW single point on a slab in our DFT code, with a search for lower electronic states, 2 runs (72 to 76 atoms): 32 to 49 s each on 16 vCPUs (AMD EPYC).", "RPBE single point on a slab in our DFT code, with a search for lower electronic states, 2 runs (72 to 76 atoms): 26 to 32 s each on 16 vCPUs (AMD EPYC).", "searches for saddles and their ends with a learned potential, and not DFT (76 atoms): 37 s on one shared H100.", "rev-vdW-DF2 force constants of an adsorbate by finite differences in our DFT code (76 atoms): 405 s on 16 vCPUs (AMD EPYC)."]}